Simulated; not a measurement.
{"formula": "BaCu2MnCl8", "space_group": "C2/m", "property": "band gap", "method": {"name": "HSE06, without phonons or spin–orbit coupling", "program": "dft", "known_error": "In our tests on 44 magnetic insulators of 3d metals, HSE06 missed the measured gap, mostly an edge of absorption, by 0.7 eV on average, and was usually too wide."}, "notes": ["The least direct gap is taken within one spin.", "HSE06 can hold up moments and open a false gap in a compound that is really a metal, as many with one d electron or a mixed valence are.", "Coordinates of k are in the reciprocal axes of the conventional cell.", "The remaining notes are on the crystal's structure and ground state.", "r²SCAN binds monovalent Cu in halides too weakly against divalent Cu and the metal, by 0.3 to 0.5 eV for each Cu atom in our tests against measurement. So it makes the real CuCl, CuBr and CuI unstable, and halides with less Cu too stable.", "r²SCAN+U+rVV10 can choose the wrong magnetic order, or give one to a crystal that really has none."], "caution": "The crystal's structure or ground state is in some doubt; see the notes after the results.", "values": {"band_gap_eV": 1.48, "gap_type": "indirect", "valence_top_at": "zone-boundary point k = (1, 0, −0.5)", "conduction_bottom_at": "zone-boundary point k = (0, 0, 0.5)", "least_direct_gap_eV": 1.61, "least_direct_gap_at": "zone-boundary point k = (0, 0, 0.5)", "sizes_of_the_largest_moments_within_atomic_spheres_μB": {"Mn": 4.4, "Cu": 0.66}}, "structure": {"cell": {"a": 9.332, "b": 7.194, "c": 9.074, "beta": 92.15}, "sites": [["Ba", "2a", 0, 0, 0], ["Cu", "4i", 0.3639, 0, 0.7217], ["Mn", "2c", 0, 0, 0.5], ["Cl", "4i", 0.2612, 0, 0.501], ["Cl", "4i", 0.3244, 0, 0.9601], ["Cl", "8j", -0.0003, 0.2329, 0.7095]], "relaxed_in": "r²SCAN+U+rVV10 (U = 1.7 eV on Mn)", "starting_structure": "a calculated one from the Alexandria database"}, "ground_state": {"method": "r²SCAN+U+rVV10", "program": "dft", "energy_above_hull_meV_per_atom": 93, "band_gap_eV": 0.15, "magnetic_order": "ferrimagnetic", "kind_of_order_is_decided_in_this_method": false}, "notes_on_the_results": {"notes": ["Both edges belong to the majority spin.", "The remaining notes are on the crystal's structure and ground state.", "The magnetic order is undecided, since the lowest states are too close to rank with confidence.", "The gap depends on the order: in r²SCAN+U+rVV10 and on the same k-points, another state, with opposed spins and no net moment, has a gap that is 0.05 eV wider."]}, "run_times": {"this_property": ["HSE06 single point with band energies, 2 runs (12 atoms, 30 k-points, bands at 5 k-points, spin-polarised): 60 s each on 16 vCPUs (Intel Xeon)."]}}